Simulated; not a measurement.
{"formula": "Cr3Te4", "space_group": "C2/m", "property": "orbital make-up of the electronic states", "method": {"name": "r²SCAN+rVV10, with Löwdin's projections of the states", "program": "our DFT code", "known_error": "In our tests on 61 crystals, our DFT code and VASP agreed within 0.05 eV on a centre and 1 point on a share nine times in ten, but another choice of orbitals often changes a share by 10 to 60% of itself, and typically moves a centre by 0.1 eV, or by 0.3 for an early metal's d and 0.7 for a metal's p."}, "notes": ["Our DFT code projects the states on free atoms' orbitals, made orthogonal by Löwdin's method, and our own script averages over energy, so counts and shares are approximate.", "A shell's centre is the mean energy of the middle 80% of its filled states, over all its element's atoms, and its marks are the means around their 10% and 90% points. Its count includes its share of the bonds, so a formally empty shell has one too.", "Energies are from the Fermi level, and states are counted down to −17 eV. A shell may have gaps between its marks, so its centre is a mean and needn't be a level. Weight in a distant band can pull a mark far out, and the centre too.", "Densities of states are of both spins, and are converged to about 5%, except beside narrow peaks and in dips. Those at the Fermi level are averaged over about 0.1 eV, so beside a steep edge they take in its tail.", "The rest of the states lies in shells that aren't named, such as most elements' outer s, or in no orbital, as between the atoms. Most metals' empty p shells aren't projected on, so their neighbours' counts and shares take in part of that weight.", "These states are calculated without spin–orbit coupling, which would split Te 5p.", "The remaining notes are on the crystal's structure and ground state.", "r²SCAN+rVV10 can give a metal moments that are too large, or that the real one lacks, and can choose the wrong order.", "r²SCAN's large moments on Cr made several metals' volumes over 5% too large in our tests."], "structure": {"cell": {"a": 14.121, "b": 3.978, "c": 6.935, "beta": 118.01}, "sites": [["Cr", "2a", 0, 0, 0], ["Cr", "4i", 0.2591, 0, 0.2777], ["Te", "4i", 0.1209, 0, 0.4532], ["Te", "4i", 0.367, 0, 0.0268]], "relaxed_in": "r²SCAN+rVV10", "starting_structure": "a calculated one from the Materials Project"}, "values": {"filled_shells": {"Cr 3d": {"electrons_per_atom": 4.9, "centre_eV": -2.41, "lower_mark_eV": -4.4, "upper_mark_eV": -1.2}, "Te 5s": {"electrons_per_atom": 1.8, "centre_eV": -11.69, "lower_mark_eV": -12.5, "upper_mark_eV": -9.0}, "Te 5p": {"electrons_per_atom": 4.5, "centre_eV": -3.35, "lower_mark_eV": -5.3, "upper_mark_eV": -1.4}}, "states_at_the_fermi_level_per_eV_per_atom": 0.31, "mean_states_per_eV_per_atom_in_ranges_from_the_fermi_level": {"−1.5 to 0 eV": 0.44, "−0.3 to 0 eV": 0.22, "0 to 0.3 eV": 0.33, "0 to 1.5 eV": 0.48}, "shares_at_the_fermi_level_percent": {"Cr 3d": 53, "Te 5p": 35, "Te 5s": 7, "the rest": 4}, "states_at_the_fermi_level_per_eV_per_atom_of_its_element": {"Cr 3d": 0.39, "Te 5s": 0.039, "Te 5p": 0.19}}, "ground_state": {"method": "r²SCAN+rVV10", "program": "our DFT code", "energy_above_hull_meV_per_atom": 0, "magnetic_order": "ferromagnetic"}, "notes_on_the_results": {"notes": ["Within 1.5 eV of the Fermi level the density of states, per eV and atom and averaged over about 0.1 eV, is highest (0.84) at −1.25 eV. Within 1.5 eV of the Fermi level it is lowest (0.19) at −0.20 eV."]}, "run_times": {"this_property": ["Our DFT code, r²SCAN+rVV10 single point with density of states (7 atoms, 486 k-points, 3,179-point k-mesh for the density of states, spin-polarised): 1.8 min on 16 vCPUs (AMD EPYC)."]}}